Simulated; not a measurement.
{"material": "Hf0.5Zr0.5O2 with Ca on 3.12% of the cation sites and compensating vacancies on 1.56% of the O sites, as a (001) film at +1% biaxial strain", "series": ["Hf0.5Zr0.5O2 with 1 X on cation sites and 1 anion vacancy, in a cell of 32 formula units, as a (001) film at +1% strain: the element X changes", "Hf0.5Zr0.5O2 with 1 Ca on cation sites and 1 anion vacancy, in a cell of 32 formula units, as a (001) film: the strain changes", "Fluorite oxides with 1 Ca on cation sites and 1 anion vacancy, in a cell of 32 formula units, as a (001) film at +1% strain: the host changes"], "method": "Plane-wave PAW DFT in our DFT code, with static nuclei, in a neutral periodic cell of 32 formula units, Zr16Hf15CaO63. Structures were searched with the learned potential PET-MAD, which also proposed the steps, and relaxed on r²SCAN+rVV10's forces at the k-point (¼, ¼, ¼). Values in r²SCAN, PBEsol and LDA are each relaxed again in that functional, on its own lattice, and HSE06's are single points on the r²SCAN+rVV10 structures. Energies, gaps and charges are taken on four k-points that include Γ, after a search for lower electronic states, which also tries spin in the main method, and in the others if the gap is narrow. A gap is between the last filled and the first empty level there, a defect's included. The smooth cutoff is centred at 570 eV, or 510 eV in HSE06. The film is a bulk cell with no surfaces, whose plane is held at this strain from the same composition's stress-free polar phase (positive is tensile). It can stretch and shear out of that plane. The polar phase's long axis is a, its polar and spacer layers alternate along b, and its polar axis is c. Space groups are those of the pure oxides. The starting state was tested for a plateau by relaxing its atoms further, towards 0.001 eV/Å, and then its cell if they moved, and any fall of over 0.5 meV per formula unit was kept. The reversed states and any minimum on a route weren't tested so. The cations are in one fixed quasi-random arrangement. Coordinations are Hoppe's effective ones, with their weighted bond lengths. The dopants' and vacancies' sites aren't searched again in the reversed state, so it can differ in energy. Uniform reversal is a climbing elastic band on which the rows of anions along c are held in step, as is the ions' net shift along a and b. The atoms are otherwise free. A barrier is its top over the starting state. That top wasn't tested for a second unstable direction, so a lower way may lie beside it. The polarisation is half the charge that a reversal moves along c, by Berry phases. Those phases, and the images' and the reversed state's energies, are at (¼, ¼, ¼). The steepest slope is the field along c at which the band's own path would run downhill throughout. Nothing is relaxed in a field, so it only estimates the intrinsic coercive field. Real films switch by nuclei and moving walls, at lower fields. The free path holds no atoms, and its barrier depends on the cell's size. It was searched with PET-MAD, on which its way between the saddles rests. The other methods have only the saddle that is highest in the main one.", "known_errors": ["The checks against measurements give mean differences, for r²SCAN+rVV10 unless another method is named. Our marks were set beforehand. A value's is in brackets, and changes between compositions or stresses have to be within 50% of their size, with 80% going the right way.", "The polarisation by the tetragonal route, against spontaneous ones inferred from Y-doped HfO2 films: 12% off on 3 values (mark 20%). This met our marks.", "That polarisation, against √3 times the remanent one of (111) HfO2 films with Ce, Y or Zr: 2.1 times as large on 5 values (mark 20%); the changes are 46% off; 2 of 2 go the right way. This missed our marks. A remanent value counts only the part of a film that is polar and switches.", "The steepest slope of a uniform reversal's energy against its polarisation, on the route where it's least, against the coercive fields along c of (111) HfO2 films with Ce, Y or Zr: 7.7 times as large on 5 values (mark 50%). This missed our marks. Films switch by nuclei and moving walls.", "Barriers have no measured values. Other dopants weren't checked, nor the effects of vacancies or strain.", "VASP's r²SCAN+rVV10 differs by 4% on 22 barriers (of 74 meV per formula unit on average).", "In undoped crystals, on 24 barriers (of 106 meV per formula unit on average), the differences from the RPA are 5% for r²SCAN+rVV10, 7% for r²SCAN, 5% for PBEsol, 9% for LDA and 12% for HSE06.", "The free path is searched twice, the second time harder, and the lower sound one is kept. ", "Our DFT code warns that the Berry phases' mesh is coarse, but 2×2×4 k-points changed 15 polarisations by 0.3% at most.", "Another quasi-random arrangement of the dopants changed 48 uniform barriers by 11% on average, and 37 meV per formula unit at most."], "doubts": ["Some of these results are doubtful; see the notes after them."], "starting_state": {"r²SCAN+rVV10": {"a_b_c_A": [5.306, 5.095, 5.053], "angles_deg": [89.9, 90.1, 90.0], "volume_per_cation_site_A3": 34.15, "by_element": {"Ca": {"coordination": 6.0, "bond_A": 2.309, "bader_charge_e": 1.58}, "Hf": {"coordination": 6.6, "bond_A": 2.135, "bader_charge_e": 2.73}, "Zr": {"coordination": 6.6, "bond_A": 2.15, "bader_charge_e": 2.69}, "O": {"coordination": 3.4, "bond_A": 2.144, "bader_charge_e": -1.36}}, "mean_anion_shifts_from_fluorite_A": {"tetragonal_along_a": 0.353, "polar_along_c": 0.266, "antipolar_along_c": 0.264}, "mean_stress_in_the_plane_GPa": 4.3}, "gap_eV": {"r²SCAN+rVV10": 3.93, "HSE06": 5.08}}, "uniform_reversal": {"by the tetragonal structure": {"motion": "The threefold oxygens go back through their fluorite sites, and the same layers end polar.", "barrier_meV_per_formula_unit": {"r²SCAN+rVV10": 50.1, "LDA": 48.3, "HSE06": 45.7}, "polarisation_uC_per_cm2": {"r²SCAN+rVV10": 45.7, "r²SCAN": 43.7, "PBEsol": 46.5, "LDA": 49.0}, "steepest_slope_as_a_field_there_and_back_MV_per_cm": {"r²SCAN+rVV10": [10.7, 8.8], "LDA": [10.5, 9.0]}, "reversed_state's_energy_meV_per_formula_unit": {"r²SCAN+rVV10": 15.3, "r²SCAN": 14.5, "PBEsol": 13.8, "LDA": 14.4}, "no_field": "In r²SCAN and PBEsol the band takes another way, or is too irregular for one.", "r²SCAN+rVV10": {"tetragonal_minimum": "none, so the band may pass by other structures", "anions'_mean_travel_against_the_cations_A": 0.514, "effective_charge_of_an_anion_over_that_travel_e": -1.92, "images": {"charge_switched_uC_per_cm2": [0.0, 6.2, 12.6, 19.7, 27.6, 37.1, 44.6, 46.9, 60.3, 69.1, 78.3, 85.3, 91.4], "energy_meV_per_formula_unit": [0.0, 5.8, 19.4, 34.5, 45.3, 48.5, 48.3, 47.8, 49.8, 46.5, 33.5, 20.7, 15.3], "largest_force_left_eV_per_A": 0.05}}, "top": {"r²SCAN+rVV10": {"a_b_c_A": [5.306, 5.095, 5.068], "angles_deg": [90.7, 91.9, 90.0], "volume_per_cation_site_A3": 34.23, "by_element": {"Ca": {"coordination": 6.5, "bond_A": 2.312, "bader_charge_e": 1.58}, "Hf": {"coordination": 6.1, "bond_A": 2.119, "bader_charge_e": 2.73}, "Zr": {"coordination": 6.1, "bond_A": 2.135, "bader_charge_e": 2.69}, "O": {"coordination": 3.1, "bond_A": 2.132, "bader_charge_e": -1.36}}, "mean_anion_shifts_from_fluorite_A": {"tetragonal_along_a": 0.314, "polar_along_c": -0.071, "antipolar_along_c": -0.094}, "mean_stress_in_the_plane_GPa": 3.1}, "gap_eV": {"r²SCAN+rVV10": 4.3, "HSE06": 5.44}}}, "with the layers changing roles": {"motion": "The spacer layers turn polar as the polar ones turn into spacers. Halfway is the Pbcn structure, or the tetragonal one where the antipolar shift vanishes.", "barrier_meV_per_formula_unit": {"r²SCAN+rVV10": 33.1, "r²SCAN": 22.4, "PBEsol": 26.4, "LDA": 36.9, "HSE06": 20.7}, "HSE06_along_the_band": {"about": "The r²SCAN+rVV10 top is image 20, where the start is 0. HSE06 was run on each inner image whose r²SCAN+rVV10 energy over the start is positive and exceeds 80% of HSE06's at that top, and its highest counts as its top. Its own path wasn't relaxed.", "energy_by_image_meV_per_formula_unit": {"3": 11.5, "4": 16.1, "5": 14.3, "6": 9.1, "7": 5.3, "8": 4.1, "9": 4.7, "10": 2.3, "11": -4.6, "18": -5.0, "19": 7.5, "20": 16.0, "21": 17.0, "22": 16.0, "23": 17.6, "24": 20.1, "25": 20.7, "26": 18.5, "27": 14.0}}, "polarisation_uC_per_cm2": {"r²SCAN+rVV10": 46.3, "r²SCAN": 44.1, "PBEsol": 46.9, "LDA": 49.6}, "steepest_slope_as_a_field_there_and_back_MV_per_cm": {"r²SCAN+rVV10": [20.6, 17.7], "r²SCAN": [22.6, 20.6], "PBEsol": [24.9, 22.3], "LDA": [28.1, 22.4]}, "reversed_state's_energy_meV_per_formula_unit": {"r²SCAN+rVV10": 13.3, "r²SCAN": 12.2, "PBEsol": 13.9, "LDA": 16.0}, "antipolar_shift_near_halfway_A": {"r²SCAN+rVV10": 0.26, "r²SCAN": 0.27, "PBEsol": 0.27, "LDA": 0.28}, "r²SCAN+rVV10": {"note": "A structure on the way lies below both polar states, so they're only metastable against it.", "anions'_mean_travel_against_the_cations_A": 0.521, "effective_charge_of_an_anion_over_that_travel_e": -1.92, "images": {"charge_switched_uC_per_cm2": [0.0, 2.3, 5.6, 9.5, 13.7, 17.3, 19.4, 20.8, 23.6, 27.0, 30.7, 34.7, 39.2, 43.6, 47.0, 48.0, 50.3, 54.0, 58.1, 62.9, 68.9, 71.7, 75.4, 78.8, 81.1, 83.1, 85.9, 89.4, 92.7], "energy_meV_per_formula_unit": [0.0, 1.9, 8.2, 17.6, 24.8, 25.1, 20.3, 15.9, 16.5, 20.2, 20.6, 15.6, 8.3, -0.9, -11.1, -18.2, -12.6, 3.9, 17.9, 28.1, 33.1, 32.1, 28.6, 27.5, 29.3, 28.6, 24.3, 16.9, 13.3], "largest_force_left_eV_per_A": 0.07}}, "top": {"r²SCAN+rVV10": {"a_b_c_A": [5.306, 5.095, 5.125], "angles_deg": [90.0, 85.0, 90.0], "volume_per_cation_site_A3": 34.5, "by_element": {"Ca": {"coordination": 5.9, "bond_A": 2.289, "bader_charge_e": 1.58}, "Hf": {"coordination": 6.4, "bond_A": 2.114, "bader_charge_e": 2.73}, "Zr": {"coordination": 6.3, "bond_A": 2.127, "bader_charge_e": 2.68}, "O": {"coordination": 3.3, "bond_A": 2.126, "bader_charge_e": -1.36}}, "mean_anion_shifts_from_fluorite_A": {"tetragonal_along_a": 0.379, "polar_along_c": -0.119, "antipolar_along_c": 0.249}, "mean_stress_in_the_plane_GPa": -0.4}, "gap_eV": {"r²SCAN+rVV10": 3.97, "HSE06": 5.11}}}, "across the cation planes": {"motion": "The threefold oxygens go on through a plane of cations, by the Pbcm structure. That moves charge the opposite way to the other two routes.", "barrier_meV_per_formula_unit": {"r²SCAN+rVV10": 152.6, "r²SCAN": 167.1, "PBEsol": 154.4, "LDA": 148.4, "HSE06": 184.8}, "polarisation_uC_per_cm2": {"r²SCAN+rVV10": 67.0, "r²SCAN": 68.4, "PBEsol": 66.6, "LDA": 66.0}, "steepest_slope_as_a_field_there_and_back_MV_per_cm": {"r²SCAN+rVV10": [16.5, 16.4], "r²SCAN": [17.5, 17.4], "PBEsol": [16.8, 16.8], "LDA": [17.1, 17.1]}, "reversed_state's_energy_meV_per_formula_unit": {"r²SCAN+rVV10": 0.8, "r²SCAN": 0.8, "PBEsol": 0.6, "LDA": 0.5}, "r²SCAN+rVV10": {"anions'_mean_travel_against_the_cations_A": 0.71, "effective_charge_of_an_anion_over_that_travel_e": -2.04, "images": {"charge_switched_uC_per_cm2": [0.0, 7.9, 17.7, 31.2, 48.0, 67.1, 86.1, 102.8, 116.2, 126.0, 133.9], "energy_meV_per_formula_unit": [0.0, 8.3, 36.5, 83.3, 130.8, 152.3, 131.1, 84.1, 37.5, 9.2, 0.8], "largest_force_left_eV_per_A": 0.04}}, "top": {"r²SCAN+rVV10": {"a_b_c_A": [5.306, 5.095, 4.913], "volume_per_cation_site_A3": 33.2, "by_element": {"Ca": {"coordination": 5.3, "bond_A": 2.289, "bader_charge_e": 1.58}, "Hf": {"coordination": 6.3, "bond_A": 2.13, "bader_charge_e": 2.72}, "Zr": {"coordination": 6.1, "bond_A": 2.135, "bader_charge_e": 2.67}, "O": {"coordination": 3.1, "bond_A": 2.123, "bader_charge_e": -1.35}}, "mean_anion_shifts_from_fluorite_A": {"tetragonal_along_a": 0.356, "polar_along_c": 0.604, "antipolar_along_c": 0.604}, "mean_stress_in_the_plane_GPa": 4.5}, "gap_eV": {"r²SCAN+rVV10": 3.65, "HSE06": 4.77}}}}, "easiest_uniform_route": {"r²SCAN+rVV10": "with the layers changing roles", "LDA": "with the layers changing roles", "HSE06": "with the layers changing roles"}, "lowest_free_path_found": {"search": "PET-MAD relaxed 14 paths, towards 3 reversed states. The one that was kept, by its r²SCAN+rVV10 top, began as the route with the layers changing roles, taken as a moving front. It has 3 high summits in PET-MAD, of which r²SCAN+rVV10 refined 1.", "barrier_meV_per_formula_unit": {"r²SCAN+rVV10": 27.8, "r²SCAN": 21.3, "PBEsol": 25.0, "LDA": 33.4, "HSE06": 19.1}, "PET-MAD": {"deepest_well_on_the_way_under_both_polar_states_meV_per_formula_unit": 32}, "r²SCAN+rVV10": {"barrier_eV_per_cell": 0.89, "barrier_over_the_lowest_uniform_one": 0.84, "rows_of_oxygen_at_the_top": {"under a fifth of the way": 0, "on their way": 1, "over four fifths of the way": 15}}, "top": {"r²SCAN+rVV10": {"a_b_c_A": [5.306, 5.095, 5.089], "angles_deg": [90.3, 87.3, 90.0], "volume_per_cation_site_A3": 34.35, "by_element": {"Ca": {"coordination": 5.9, "bond_A": 2.297, "bader_charge_e": 1.58}, "Hf": {"coordination": 6.5, "bond_A": 2.121, "bader_charge_e": 2.73}, "Zr": {"coordination": 6.3, "bond_A": 2.131, "bader_charge_e": 2.69}, "O": {"coordination": 3.3, "bond_A": 2.131, "bader_charge_e": -1.36}}, "mean_anion_shifts_from_fluorite_A": {"tetragonal_along_a": 0.375, "polar_along_c": -0.191, "antipolar_along_c": 0.264}, "mean_stress_in_the_plane_GPa": 1.4}, "gap_eV": {"r²SCAN+rVV10": 4.05, "HSE06": 5.2}}}, "changes": {"from": "Hf0.5Zr0.5O2 with Ca on 3.12% of the cation sites and compensating vacancies on 1.56% of the O sites, as a (001) film at 0% biaxial strain", "the barrier to uniform reversal by the tetragonal structure, in meV per formula unit": {"r²SCAN+rVV10": 0.5, "LDA": 3.0, "HSE06": -1.8, "methods_agree_on_the_sign": "too close to tell among these, but there is no value in r²SCAN and PBEsol"}, "the barrier to uniform reversal with the layers changing roles, in meV per formula unit": "Not compared, as the two cases' bands pass by different structures halfway.", "the barrier to uniform reversal across the cation planes, in meV per formula unit": {"r²SCAN+rVV10": 0.3, "r²SCAN": 2.9, "PBEsol": -0.2, "LDA": -3.8, "HSE06": 3.4, "methods_agree_on_the_sign": "no"}, "the barrier on the lowest free path found, in meV per formula unit": {"r²SCAN+rVV10": -9.5, "r²SCAN": -15.5, "PBEsol": -8.4, "LDA": -2.9, "HSE06": -19.4, "methods_agree_on_the_sign": "yes", "note": "The two paths lead to different reversed states, by different routes, which the methods can rank differently."}, "the polarisation that reverses by the tetragonal structure, in μC/cm²": {"r²SCAN+rVV10": -3.2, "r²SCAN": -3.5, "PBEsol": -3.1, "LDA": -2.3, "methods_agree_on_the_sign": "yes"}, "the polarisation that reverses across the cation planes, in μC/cm²": {"r²SCAN+rVV10": 1.0, "r²SCAN": 1.3, "PBEsol": 0.9, "LDA": 0.2, "methods_agree_on_the_sign": "too close to tell"}}, "r²SCAN+rVV10_structure_at_the_top_with_the_layers_changing_roles": {"cell_A": [[10.611, 0.0, 0.0], [0.0, 10.191, 0.0], [0.892, -0.003, 10.21]], "fractional_positions": {"Ca": "0.0136 0.9896 0.0233", "Hf": "0.0189 0.9909 0.5401; 0.9787 0.2612 0.7810; 0.0287 0.4801 0.5220; 0.9782 0.7545 0.2755; 0.2784 0.2649 0.5249; 0.2687 0.7664 0.5372; 0.4835 0.2299 0.2576; 0.4794 0.2573 0.7798; 0.5062 0.4853 0.0380; 0.5252 0.4837 0.5272; 0.4754 0.7498 0.2746; 0.7401 0.0245 0.7589; 0.7580 0.2673 0.0392; 0.7769 0.2682 0.5289; 0.7553 0.7575 0.0361", "Zr": "0.9843 0.2281 0.2580; 0.0082 0.4887 0.0403; 0.0001 0.7217 0.7437; 0.2260 0.9974 0.2756; 0.2346 0.0173 0.7626; 0.2561 0.2614 0.0398; 0.2359 0.5221 0.2589; 0.2322 0.4918 0.7850; 0.2648 0.7688 0.0236; 0.5192 0.9872 0.0220; 0.5174 0.9900 0.5355; 0.4899 0.7311 0.7578; 0.7311 0.0077 0.2684; 0.7353 0.5195 0.2657; 0.7328 0.5000 0.7855; 0.7660 0.7692 0.5375", "O": "0.1467 0.1210 0.1343; 0.0627 0.0960 0.3718; 0.1772 0.1013 0.5936; 0.0657 0.1029 0.8373; 0.1086 0.3720 0.1669; 0.1916 0.4016 0.4190; 0.1170 0.3575 0.6570; 0.1328 0.3580 0.9128; 0.1578 0.6087 0.1028; 0.0649 0.6033 0.3590; 0.1578 0.6139 0.6323; 0.0676 0.5957 0.8717; 0.1157 0.8564 0.1653; 0.1555 0.8710 0.4171; 0.1177 0.8654 0.6598; 0.1703 0.8776 0.9022; 0.4061 0.1410 0.1013; 0.3161 0.1526 0.3553; 0.4148 0.1451 0.6268; 0.3153 0.1565 0.8696; 0.3602 0.3812 0.1634; 0.4416 0.3520 0.4168; 0.3668 0.3919 0.6577; 0.3864 0.3926 0.9103; 0.3989 0.6345 0.1302; 0.3142 0.6566 0.3709; 0.4170 0.6430 0.6024; 0.3204 0.6464 0.8583; 0.3608 0.8893 0.1554; 0.4053 0.8818 0.4120; 0.3674 0.8847 0.6623; 0.4340 0.8565 0.9126; 0.6435 0.1194 0.1265; 0.5651 0.0981 0.3667; 0.6694 0.1109 0.6011; 0.5671 0.1013 0.8533; 0.6083 0.3697 0.1639; 0.6889 0.4013 0.4211; 0.6167 0.3640 0.6618; 0.6350 0.3647 0.9119; 0.6513 0.6077 0.1106; 0.5648 0.6045 0.3621; 0.6599 0.6155 0.6325; 0.5729 0.6037 0.8775; 0.6053 0.8605 0.1534; 0.6588 0.8748 0.4103; 0.6186 0.8712 0.6645; 0.7047 0.9070 0.9207; 0.8890 0.1440 0.1152; 0.8140 0.1511 0.3629; 0.9114 0.1442 0.6252; 0.8143 0.1648 0.8668; 0.8587 0.3858 0.1644; 0.9385 0.3528 0.4168; 0.8667 0.3953 0.6591; 0.8826 0.3984 0.9126; 0.8983 0.6394 0.1254; 0.8138 0.6581 0.3696; 0.9189 0.6411 0.5978; 0.8272 0.6691 0.8613; 0.8530 0.8774 0.1561; 0.9082 0.8811 0.4200; 0.8722 0.8854 0.6779"}}, "notes_on_the_results": {"doubts": ["In r²SCAN the band by the tetragonal structure settled on another way than in r²SCAN+rVV10, so its top (48.9 meV per formula unit) isn't counted as this route's barrier.", "In PBEsol the band by the tetragonal structure settled on another way than in r²SCAN+rVV10, so its top (48.1 meV per formula unit) isn't counted as this route's barrier.", "In PET-MAD the free path passes through a structure 32 meV per formula unit below both polar states. The barrier that is given counts from the start, and the climb out of that structure is larger.", "On the free path HSE06 has only a point at the r²SCAN+rVV10 top, and is much lower there. Its own top may lie elsewhere on that path and be higher."]}, "run_times": ["tighter r²SCAN+rVV10 relaxations of the phases in our DFT code, 5 runs (95 atoms): 54 to 251 s each on 8 vCPUs (AMD EPYC, Intel Xeon).", "one route's r²SCAN+rVV10 relaxations and elastic bands in our DFT code, with starts and steps from PET-MAD, 3 runs (95 atoms): 1,076 to 3,217 s each on 8 vCPUs (AMD EPYC, Intel Xeon).", "a search for paths with PET-MAD, and its r²SCAN+rVV10 saddles in our DFT code, 2 runs (95 atoms): 1,909 to 2,752 s each on 16 vCPUs (Intel Xeon).", "r²SCAN+rVV10 single points in our DFT code, with a search for lower electronic states and Bader charges (95 atoms): 1,656 s on 8 vCPUs (AMD EPYC).", "the phases, bands and saddle relaxed again in r²SCAN, in our DFT code, with steps from PET-MAD (95 atoms): 6,339 s on 8 vCPUs (Intel Xeon).", "tighter r²SCAN relaxations of the phases in our DFT code (95 atoms): 267 s on 8 vCPUs (AMD EPYC).", "r²SCAN single points in our DFT code, with a search for lower electronic states (95 atoms): 901 s on 8 vCPUs (Intel Xeon).", "the phases, bands and saddle relaxed again in PBEsol, in our DFT code, with steps from PET-MAD (95 atoms): 3,075 s on 8 vCPUs (Intel Xeon).", "tighter PBEsol relaxations of the phases in our DFT code (95 atoms): 185 s on 8 vCPUs (AMD EPYC).", "PBEsol single points in our DFT code, with a search for lower electronic states (95 atoms): 168 s on 8 vCPUs (AMD EPYC).", "the phases, bands and saddle relaxed again in LDA, in our DFT code, with steps from PET-MAD (95 atoms): 3,310 s on 8 vCPUs (Intel Xeon).", "tighter LDA relaxations of the phases in our DFT code (95 atoms): 151 s on 8 vCPUs (Intel Xeon).", "LDA single points in our DFT code, with a search for lower electronic states (95 atoms): 266 s on 8 vCPUs (Intel Xeon).", "HSE06 single points in our DFT code, with a search for lower electronic states (95 atoms): 2,553 s on 16 vCPUs (Intel Xeon).", "r²SCAN+rVV10 single points in our DFT code, with a search for lower electronic states and Berry phases (95 atoms): 4,087 s on 8 vCPUs (Intel Xeon).", "r²SCAN single points in our DFT code, with a search for lower electronic states and Berry phases (95 atoms): 5,607 s on 8 vCPUs (Intel Xeon).", "PBEsol single points in our DFT code, with a search for lower electronic states and Berry phases (95 atoms): 1,189 s on 8 vCPUs (AMD EPYC).", "LDA single points in our DFT code, with a search for lower electronic states and Berry phases (95 atoms): 804 s on 8 vCPUs (Intel Xeon).", "HSE06 single points in our DFT code, with a search for lower electronic states (95 atoms): 154 s on one H100."]}